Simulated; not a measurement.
{"material": "AgMg(110) on Sc-ended ScB₂(11−21) (aluminium diboride structure)", "family": "metal films on borides", "design": {"metal": "AgMg(110)", "substrate": "ScB2(11-21):Sc"}, "interface": "AgMg(110) on Sc-ended ScB₂(11−21) (aluminium diboride structure)", "metal_structure": "caesium chloride", "model": "A clean film on a clean face, at 0 K. It is strained to a common cell with at least six of its atoms to a layer, and never to a smaller one or a multiple of that, even where the two lattices match, so it usually meets the face at many different sites. The work of adhesion is the work to part them, or twice the metal's surface energy if that is less. The contact angle follows from it by the Young–Dupré equation.", "method": "r²SCAN+rVV10 with PAW at 450 eV, in the DFT code. The learned potential PET-MAD searched for the face's reconstruction and the film's placing, and DFT relaxed the lowest that it found, with the ceramic's lower half held and the film's outer layers rigid. There is no dipole correction. Each material's crystal and surface energy, and an insulator's band edges, were calculated once beforehand, and aren't among this design's timed runs.", "check_against_measurements": {"summary": "The work of adhesion was compared with published wetting, mostly read at second hand (Samsonov 1973, Passerone 2006 and 2007, and others). Nearly all is of liquid drops, whose works were divided by 0.78, the median ratio of the liquids' measured tensions to the calculated surface energies. On 18 pairs, changes were 1.21 J/m² off, against 1.36 for predicting none. All 18 were calculated to wet fully, though 13 were measured at over 90°, perhaps on oxidised faces. Each value is then twice the metal's surface energy, whatever the substrate. With one disputed pair, Cu on TiB₂, the method is no better than predicting no change. The height is unchecked. Those pairs are all on TiB₂, ZrB₂ and HfB₂, so the other borides are unchecked, as are films of Sb, Bi and compounds.", "properties": {"work of adhesion": {"bar": "missed, with an error in a change of 1.21 J/m² where at most 0.45 was allowed, and 55% of signs right where 80% were needed", "least_change_taken_as_resolved": "1.3 J/m²"}}}, "warnings": ["This face's ending names its highest atoms, or an ionic crystal's highest cation, which needn't make up its whole outer plane.", "The film is perfectly ordered, and none of its elements is let gather at a face. Its contact angle is only formal."], "work_of_adhesion_J_per_m2": 1.59, "work_to_part_J_per_m2": 1.59, "work_to_part_before_sides_relax_J_per_m2": 2.14, "work_to_part_by_PET_MAD_J_per_m2": 1.35, "given_back_as_sides_relax_J_per_m2": {"film": 0.53, "ceramic": 0.03}, "contact_angle_degrees": 63, "metal_surface_energy_J_per_m2": 1.09, "ceramic_surface_energy_mean_of_both_faces_J_per_m2": 3.21, "first_layer_above_highest_ceramic_atom_angstrom": 1.97, "first_layer_to_nearest_ceramic_atom": {"Ag–B": {"least_angstrom": 2.32, "mean_angstrom": 2.93, "film_atoms": 4, "film_atoms_near_the_least": 2, "near_means_within_angstrom": 0.35}, "Ag–Sc": {"least_angstrom": 2.71, "mean_angstrom": 2.9, "film_atoms": 4, "film_atoms_near_the_least": 3, "near_means_within_angstrom": 0.35}, "Mg–B": {"least_angstrom": 2.48, "mean_angstrom": 3.08, "film_atoms": 4, "film_atoms_near_the_least": 2, "near_means_within_angstrom": 0.35}, "Mg–Sc": {"least_angstrom": 2.88, "mean_angstrom": 2.99, "film_atoms": 4, "film_atoms_near_the_least": 4, "near_means_within_angstrom": 0.35}}, "in_the_top_angstrom_of_a_cell_of_the_bare_face": "1 Sc and 2 B", "area_angstrom2": 62.8, "film_principal_strains": [0.0147, 0.0129], "angle_as_laid_between_film_shortest_in_plane_bond_and_face_shortest_repeat_degrees": 35.2, "k_mesh": [5, 2, 1], "crystals": ["ScB₂ is indexed in P6/mmm, with a = 3.139 Å, c = 3.518 Å, as DFT relaxed it. It started from the Crystallography Open Database's entry 1510831, which PET-MAD relaxed first.", "AgMg is indexed in Pm-3m, with a = 3.288 Å, as DFT relaxed it. It started from the Crystallography Open Database's entry 1509456, which PET-MAD relaxed first."], "structure_relaxed_by_PET_MAD": {"cell_angstrom": [[4.715, 0.0, 0.0], [0.023, 13.328, 0.0], [0.0, 0.0, 27.663]], "elements": ["B", "B", "B", "B", "B", "B", "Sc", "Sc", "Sc", "B", "B", "B", "B", "B", "B", "Sc", "Sc", "Sc", "B", "B", "B", "B", "B", "B", "Sc", "Sc", "Sc", "B", "B", "B", "B", "B", "B", "Sc", "Sc", "Sc", "B", "B", "B", "B", "B", "B", "Sc", "Sc", "Sc", "B", "B", "B", "B", "B", "B", "Sc", "Sc", "Sc", "Mg", "Mg", "Mg", "Mg", "Ag", "Ag", "Ag", "Ag", "Mg", "Mg", "Mg", "Mg", "Ag", "Ag", "Ag", "Ag", "Mg", "Mg", "Mg", "Mg", "Ag", "Ag", "Ag", "Ag", "Mg", "Mg", "Mg", "Mg", "Ag", "Ag", "Ag", "Ag"], "positions_angstrom": [[3.6, 0.154, 5.5], [0.465, 4.597, 5.5], [2.044, 9.039, 5.5], [1.35, 3.343, 5.5], [2.93, 7.785, 5.5], [4.509, 12.228, 5.5], [1.134, 0.801, 5.827], [2.713, 5.244, 5.827], [4.293, 9.686, 5.827], [2.354, 2.756, 6.68], [3.934, 7.199, 6.68], [0.798, 11.642, 6.68], [3.385, 1.297, 6.68], [0.249, 5.739, 6.68], [1.829, 10.182, 6.68], [4.678, 3.302, 7.423], [1.542, 7.745, 7.423], [3.122, 12.187, 7.423], [4.462, 0.918, 8.109], [1.327, 5.36, 8.109], [2.906, 9.803, 8.109], [2.359, 3.898, 8.108], [3.938, 8.341, 8.108], [0.803, 12.783, 8.108], [2.09, 1.475, 8.812], [3.67, 5.918, 8.812], [0.534, 10.36, 8.812], [3.397, 3.5, 9.542], [0.274, 7.946, 9.549], [1.837, 12.384, 9.558], [4.43, 2.027, 9.544], [1.307, 6.476, 9.545], [2.882, 10.916, 9.558], [1.044, 4.069, 10.22], [2.642, 8.508, 10.23], [4.192, 12.953, 10.247], [0.739, 1.634, 10.989], [2.339, 6.094, 10.981], [3.92, 10.538, 11.011], [1.777, 0.156, 11.008], [3.372, 4.606, 10.983], [0.276, 9.046, 10.996], [3.096, 2.196, 11.746], [4.71, 6.641, 11.758], [1.558, 11.088, 11.771], [4.475, 4.202, 12.28], [1.4, 8.652, 12.322], [2.884, 13.102, 12.358], [0.732, 2.819, 12.276], [2.337, 7.244, 12.32], [3.877, 11.707, 12.357], [0.451, 0.378, 13.088], [2.092, 4.808, 13.039], [3.772, 9.231, 13.064], [2.681, 0.712, 15.034], [2.151, 3.609, 15.656], [1.812, 7.361, 14.746], [1.758, 10.388, 15.172], [-0.209, 2.92, 14.424], [-0.418, 5.668, 15.041], [-0.509, 8.708, 15.684], [-0.59, 11.64, 14.841], [0.025, 0.452, 17.208], [-0.162, 3.731, 17.503], [-0.202, 6.976, 17.618], [-0.158, 10.551, 17.595], [2.331, 1.94, 17.7], [2.17, 5.514, 17.536], [2.033, 8.707, 17.518], [2.351, 12.221, 17.397], [2.195, 0.41, 19.838], [2.201, 3.742, 19.838], [2.206, 7.074, 19.838], [2.212, 10.406, 19.838], [-0.16, 2.076, 19.839], [-0.154, 5.408, 19.839], [-0.148, 8.74, 19.839], [-0.142, 12.072, 19.839], [-0.163, 0.41, 22.163], [-0.157, 3.742, 22.163], [-0.151, 7.074, 22.163], [-0.145, 10.406, 22.163], [2.198, 2.076, 22.163], [2.204, 5.408, 22.163], [2.209, 8.74, 22.163], [2.215, 12.072, 22.163]]}, "structure_relaxed_by_DFT": {"cell_angstrom": [[4.715, 0.0, 0.0], [0.023, 13.328, 0.0], [0.0, 0.0, 27.663]], "elements": ["B", "B", "B", "B", "B", "B", "Sc", "Sc", "Sc", "B", "B", "B", "B", "B", "B", "Sc", "Sc", "Sc", "B", "B", "B", "B", "B", "B", "Sc", "Sc", "Sc", "B", "B", "B", "B", "B", "B", "Sc", "Sc", "Sc", "B", "B", "B", "B", "B", "B", "Sc", "Sc", "Sc", "B", "B", "B", "B", "B", "B", "Sc", "Sc", "Sc", "Mg", "Mg", "Mg", "Mg", "Ag", "Ag", "Ag", "Ag", "Mg", "Mg", "Mg", "Mg", "Ag", "Ag", "Ag", "Ag", "Mg", "Mg", "Mg", "Mg", "Ag", "Ag", "Ag", "Ag", "Mg", "Mg", "Mg", "Mg", "Ag", "Ag", "Ag", "Ag"], "positions_angstrom": [[3.6, 0.154, 5.5], [0.465, 4.597, 5.5], [2.044, 9.039, 5.5], [1.35, 3.343, 5.5], [2.93, 7.785, 5.5], [4.509, 12.228, 5.5], [1.134, 0.801, 5.827], [2.713, 5.244, 5.827], [4.293, 9.686, 5.827], [2.354, 2.756, 6.68], [3.934, 7.199, 6.68], [0.798, 11.642, 6.68], [3.385, 1.297, 6.68], [0.249, 5.739, 6.68], [1.829, 10.182, 6.68], [4.678, 3.302, 7.423], [1.542, 7.745, 7.423], [3.122, 12.187, 7.423], [4.462, 0.918, 8.109], [1.327, 5.36, 8.109], [2.906, 9.803, 8.109], [2.359, 3.898, 8.108], [3.938, 8.341, 8.108], [0.803, 12.783, 8.108], [2.09, 1.475, 8.812], [3.67, 5.918, 8.812], [0.534, 10.36, 8.812], [3.39, 3.498, 9.534], [0.266, 7.944, 9.541], [1.829, 12.382, 9.545], [4.43, 2.024, 9.528], [1.303, 6.468, 9.531], [2.881, 10.911, 9.542], [1.044, 4.068, 10.233], [2.644, 8.506, 10.236], [4.195, 12.95, 10.248], [0.751, 1.641, 10.974], [2.344, 6.095, 10.972], [3.931, 10.543, 10.997], [1.792, 0.164, 10.988], [3.378, 4.614, 10.981], [0.284, 9.063, 10.984], [3.107, 2.199, 11.743], [4.718, 6.643, 11.757], [1.573, 11.095, 11.753], [4.487, 4.219, 12.274], [1.409, 8.675, 12.304], [2.904, 13.131, 12.325], [0.732, 2.818, 12.252], [2.334, 7.249, 12.292], [3.897, 11.706, 12.33], [0.457, 0.384, 13.062], [2.114, 4.836, 13.045], [3.781, 9.242, 13.051], [2.7, 0.735, 14.93], [2.24, 3.582, 15.636], [1.862, 7.361, 14.727], [1.76, 10.391, 15.094], [-0.103, 2.892, 14.412], [-0.354, 5.644, 15.02], [-0.48, 8.702, 15.664], [-0.565, 11.64, 14.76], [0.068, 0.502, 16.987], [-0.124, 3.777, 17.422], [-0.212, 6.991, 17.585], [-0.156, 10.601, 17.504], [2.385, 1.919, 17.641], [2.157, 5.647, 17.272], [2.021, 8.736, 17.427], [2.373, 12.26, 17.257], [2.186, 0.426, 19.749], [2.192, 3.758, 19.749], [2.198, 7.09, 19.749], [2.204, 10.422, 19.749], [-0.168, 2.092, 19.749], [-0.162, 5.424, 19.749], [-0.157, 8.756, 19.749], [-0.151, 12.088, 19.749], [-0.171, 0.426, 22.073], [-0.165, 3.758, 22.073], [-0.16, 7.09, 22.073], [-0.154, 10.422, 22.073], [2.189, 2.092, 22.073], [2.195, 5.424, 22.073], [2.201, 8.756, 22.073], [2.207, 12.088, 22.073]]}, "run_times": ["search of a film's placings with PET-MAD (86 atoms): 90 s on 16 vCPUs (AMD EPYC).", "r²SCAN+rVV10 relaxation of a slab, 5 runs (32 to 86 atoms): 28 to 339 s each on 16 vCPUs (AMD EPYC, Intel Xeon)."]}